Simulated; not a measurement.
{"formula": "BaMg4Ge3", "space_group": "P4/mmm", "property": "orbital make-up of the electronic states", "method": {"name": "r²SCAN, with Löwdin's projections of the states", "program": "our DFT code", "known_error": "In our tests on 61 crystals, our DFT code and VASP agreed within 0.05 eV on a centre and 1 point on a share nine times in ten, but another choice of orbitals often changes a share by 10 to 60% of itself, and typically moves a centre by 0.1 eV, or by 0.3 for an early metal's d and 0.7 for a metal's p."}, "notes": ["Our DFT code projects the states on free atoms' orbitals, made orthogonal by Löwdin's method, and our own script averages over energy, so counts and shares are approximate.", "A shell's centre is the mean energy of the middle 80% of its filled states, over all its element's atoms, and its marks are the means around their 10% and 90% points. Its count includes its share of the bonds, so a formally empty shell has one too.", "Energies are from the Fermi level, and states are counted down to −17 eV. A shell may have gaps between its marks, so its centre is a mean and needn't be a level. Weight in a distant band can pull a mark far out, and the centre too.", "Densities of states are of both spins, and are converged to about 5%, except beside narrow peaks and in dips. Those at the Fermi level are averaged over about 0.1 eV, so beside a steep edge they take in its tail.", "The rest of the states lies in shells that aren't named, such as most elements' outer s, or in no orbital, as between the atoms. Most metals' empty p shells aren't projected on, so their neighbours' counts and shares take in part of that weight.", "The empty d shell of Ba is projected on for the shares, and not for the counts.", "The d shell of Ba is wide enough to take in part of the neighbours' states, so its weight at the Fermi level can be too high.", "These states are calculated without spin–orbit coupling, which would split Ba 5p."], "values": {"filled_shells": {"Ba 5p": {"electrons_per_atom": 6.0, "centre_eV": -13.79, "lower_mark_eV": -13.9, "upper_mark_eV": -13.1}, "Ge 4s": {"electrons_per_atom": 1.7, "centre_eV": -8.6, "lower_mark_eV": -9.6, "upper_mark_eV": -5.3}, "Ge 4p": {"electrons_per_atom": 4.2, "centre_eV": -2.38, "lower_mark_eV": -4.7, "upper_mark_eV": -0.8}}, "states_at_the_fermi_level_per_eV_per_atom": 0.072, "mean_states_per_eV_per_atom_in_ranges_from_the_fermi_level": {"−1.5 to 0 eV": 0.32, "−0.3 to 0 eV": 0.22, "0 to 0.3 eV": 0.039, "0 to 1.5 eV": 0.26}, "shares_at_the_fermi_level_percent": {"Ge 4p": 69, "Ba 5d": 13, "Ge 4s": 3, "the rest": 15}, "states_at_the_fermi_level_per_eV_per_atom_of_its_element": {"Ba 5d": 0.077, "Ge 4s": 0.005, "Ge 4p": 0.13}}, "structure": {"cell": {"a": 4.631, "c": 8.736}, "sites": [["Ba", "1a", 0, 0, 0], ["Mg", "4i", 0, 0.5, 0.3192], ["Ge", "1b", 0, 0, 0.5], ["Ge", "2h", 0.5, 0.5, 0.1483]], "relaxed_in": "r²SCAN", "starting_structure": "a measured one from the Crystallography Open Database"}, "ground_state": {"method": "r²SCAN", "program": "our DFT code", "energy_above_hull_meV_per_atom": 0, "magnetic_order": "none"}, "notes_on_the_results": {"notes": ["Within 1.5 eV of the Fermi level the density of states, per eV and atom and averaged over about 0.1 eV, is highest (0.64) at +1.15 eV. It stays above half of that from +0.93 to +1.43 eV. Within 1.5 eV of the Fermi level it is lowest (0.036) at +0.10 eV."]}, "run_times": {"this_property": ["Our DFT code, r²SCAN single point with density of states, 2 runs (8 atoms, 256 k-points, 1,568-point k-mesh for the density of states): 8 to 17 s each on 16 vCPUs (AMD EPYC).", "Of these, the runs added for the analysis of the shells used 4.5 vCPU-minutes.", "Of these, the runs added for the analysis of the Fermi level used 2.1 vCPU-minutes."]}}